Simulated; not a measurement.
{"formula": "TaCoRuIr", "space_group": "Pmmm", "property": "magnetocrystalline anisotropy and orbital moments", "method": {"name": "r²SCAN with spin–orbit coupling, in the projected form, by second variation, summed by tetrahedra", "program": "dft", "known_error": "On 20 ferromagnetic metals in our tests, given their measured structures and orders, it had the measured easy direction for 16 and the anisotropy constant within a factor of two for 10, but another order can reverse its sign. r²SCAN has no unique form for spins that can tilt. On 60 random magnets with small cells, in the DFT code but with smearing, older PAW data and coarser k-meshes, the spin–orbit part in its multicollinear form, which we trust less, differed from the projected form's by a median of 21%, and had the other sign for 6. In the projected form, second variation came within 10% of self-consistent runs for 56 of the 58 of those that had both."}, "notes": ["The anisotropy is for 0 K, and includes the dipolar energy. We haven't tested the orbital moments against measurements.", "The remaining notes are on the crystal's structure and ground state.", "r²SCAN puts the magnetic metals Cr, Fe and Co too low in energy beside many of their compounds, so one that has been made can seem unstable, most of all where that element is among its competing phases.", "r²SCAN can give a metal moments that are too large, or that the real one lacks, and can choose the wrong order."], "caution": "Some of these results are doubtful; see the notes after them.", "values": {"anisotropy_constant_MJ_per_m3": 0.1, "anisotropy_energy_meV_per_magnetic_atom": 0.035, "easy_axis": "b", "hard_axis": "c", "direction_is_clear_of_the_k_point_error": false, "orbital_moments_μB": {"spins along b": {"Co": 0.063, "Ru": -0.01}, "spins along a": {"Co": 0.067, "Ru": 0.002}}}, "structure": {"cell": {"a": 3.727, "b": 3.863, "c": 3.869}, "sites": [["Ta", "1a", 0, 0, 0], ["Co", "1g", 0, 0.5, 0.5], ["Ru", "1f", 0.5, 0.5, 0], ["Ir", "1d", 0.5, 0, 0.5]], "relaxed_in": "r²SCAN", "starting_structure": "a calculated one from the Alexandria database"}, "ground_state": {"method": "r²SCAN", "program": "dft", "energy_above_hull_meV_per_atom": 58, "magnetic_order": "antiferromagnetic"}, "notes_on_the_results": {"notes": ["In the calculated order, spins are parallel out to 3.73 Å, and opposed in half of the Co–Co pairs at 3.87 Å and in half at 5.37 Å. The real crystal's pattern can be another.", "Spin–orbit coupling is added to the collinear state by second variation. In r²SCAN the spin moments within atomic spheres are Co ±1.37, Ru ±0.12 μB.", "The easiest direction comes out as b. Spins along a cost 0.035 meV per magnetic atom more, and along c, the hardest, 1.111. The barrier between the first two is K = 0.100 MJ/m³, to within about 0.090 from the k-points and how they are summed. K is too near its error, so which direction is easier isn't settled.", "In meV per magnetic atom, the energy along a less that along b is made of +0.042 from spin–orbit coupling in second variation with smearing, +0.007 from removing the smearing and −0.014 from the dipolar fields between the atoms (without a sample's shape). Half the change in each element's spin–orbit energy is Ta +0.099, Co +0.075, Ru −0.040, Ir −0.120. That splits what two elements cause together equally between them, and would add up to the first part if second order were exact.", "Orbital moments are means over a site's atoms, projected on orthogonalised (Löwdin) atomic orbitals, in second variation, and positive where parallel to the atom's spin.", "The elements' parts nearly cancel, so second variation may be far off a self-consistent result.", "The dipolar part is summed over the spin density of the run without spin–orbit coupling. It leaves out each atom's field on itself, taking an atom to be all the points that lie nearest to it.", "In its projected form, r²SCAN sees the spin density only along the direction that is being tested, so a tilt of the spins away from that direction has no exchange field.", "The finest k-mesh has 13,230 points. The directions' energies are summed on it by tetrahedra, which have no smearing but converge more slowly with the k-mesh. The density, the spin and orbital moments and the elements' shares have a Gaussian smearing of 0.1 eV. The PAW data and the cutoff, of 627 eV, are the defaults of the DFT code."]}, "run_times": {"this_property": ["r²SCAN single point (8 atoms, 490 k-points, spin-polarised): 49 s on 4 vCPUs (Intel Xeon).", "NumPy and SciPy, dipolar sum over the spin density: 4 s on 4 vCPUs (Intel Xeon).", "r²SCAN single point with force-theorem magnetic anisotropy, continued from the converged state, 2 runs (8 atoms, 490 k-points, spin-polarised): 5.6 min (3,920-point k-mesh for the non-self-consistent bands) and 14 min (13,230-point k-mesh for the non-self-consistent bands) on 4 vCPUs (Intel Xeon).", "Together these used 81 vCPU-minutes."]}}